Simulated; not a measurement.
{"formula": "PtOF2", "space_group": "Pca2_1", "property": "point defect", "of": {"defect": "C on O's site"}, "method": {"name": "HSE06 supercell at one k-point, with the atoms held where r²SCAN+rVV10 left them after a search in PBEsol, and corrected for its size", "program": "VASP 6.6.1, with our DFT code for the band gap and the permittivities, and pydefect 0.10.1 for the correction"}, "notes": ["Charges from 0 to −2 were calculated, in a supercell of 64 atoms whose images lie 9.8 Å apart. There, at one mean-value k-point, away from Γ, VASP relaxed eight defect structures with PBEsol, and then, with r²SCAN+rVV10, the best at each charge that the defect held. A relaxation stops, often at its first step in the second functional, once it is predicted to gain under 4 meV more in the first or 8 meV in the second, and that gain is counted. One that runs out of steps may have up to 50 meV left. The size correction (after Kumagai and Oba) uses a static permittivity of 4.4 to 8.6 by axis.", "Only the nearest neighbours are listed, so longer bonds may be left out.", "In such a compound of Pt, HSE06's gap may be too wide as well as too narrow, and the levels' depths err with it.", "The remaining notes are on the crystal's structure and ground state.", "With spin–orbit coupling a gap in r²SCAN+rVV10 is usually too narrow, so it needn't be nearer the real one than the gap without."], "caution": "The crystal's structure or ground state is in some doubt; see the notes after the results.", "values": {"host_band_gap_eV": 2.42, "stable_charges": [0], "further_charges_may_be_stable": true, "transition_levels": []}, "structure": {"cell": {"a": 4.895, "b": 7.478, "c": 4.938}, "sites": [["Pt", "4a", 0.007, 0.1625, 0], ["O", "4a", 0.1461, 0.0721, 0.3508], ["F", "4a", 0.1541, 0.3816, 0.1218], ["F", "4a", 0.1644, 0.7339, 0.1675]], "relaxed_in": "r²SCAN+rVV10", "starting_structure": "a calculated one from the Open Quantum Materials Database"}, "ground_state": {"method": "r²SCAN+rVV10", "program": "our DFT code", "energy_above_hull_meV_per_atom": 40, "magnetic_order": "none"}, "notes_on_the_results": {"notes": ["VASP then ran HSE06 on one of the defect's structures and on the perfect cell, with the atoms held. Those are the states that were stable in r²SCAN or might become so, and the hybrid hasn't tested any other charge. The valence-band top is the perfect cell's highest level, moved by r²SCAN's step from its k-point to the true top, and the gap of 2.4 eV is HSE06's by our DFT code. These values leave out spin–orbit coupling, which narrows the ground state's gap by 0.18 eV.", "The defect is neutral at every Fermi level, with no level found in the gap. No positive state was found to be stable in the gap. No negative state was found to be stable in the gap.", "Counting from the valence-band top, the study from r²SCAN+rVV10's energies, in the same gap, has no level in the gap.", "At a charge of 0, it has 3 Pt at 1.91 to 1.96 Å, where O had 3 Pt at 1.97 to 2.04 Å.", "No run was made at a positive charge, since the search stops where PBEsol shows no level of the defect's own for more holes, so such a state isn't ruled out.", "The remaining notes are on the crystal's structure and ground state.", "In our tests on compounds of Rh, Ir, Pd, Pt or Au with oxygen or a halogen, so narrow a gap in r²SCAN+rVV10 was typically 45 to 65% narrower than HSE06's, which may itself be too wide."], "on_the_method": {"known_error": "Only two deep acceptors' levels were checked, which were 0.06 and 0.13 eV deeper than measured."}}, "run_times": {"this_property": ["Our DFT code, r²SCAN single point, 2 runs (16 atoms): 10 s (75 k-points) and 19 s (216 k-points) on 4 vCPUs (AMD EPYC).", "Our DFT code, r²SCAN single point with band energies (16 atoms, 75 k-points, bands at 95 k-points): 14 s on 16 vCPUs (AMD EPYC).", "Our DFT code, r²SCAN single point with band energies (16 atoms, 75 k-points, bands at 28 k-points): 15 s on 4 vCPUs (AMD EPYC).", "Our DFT code, HSE06 single point with band energies (16 atoms, 96 k-points, bands at 1 k-point): 93 s on 16 vCPUs (AMD EPYC).", "Our DFT code, r²SCAN single point with band energies (16 atoms, 96 k-points, bands at 4 k-points): 16 s on 4 vCPUs (AMD EPYC).", "Our DFT code, r²SCAN DFPT Γ-point phonons, permittivity and Born charges with their ground state (16 atoms, 150 k-points, further k-points of its own for the field's response): 90 s on 16 vCPUs (AMD EPYC).", "pydefect, finite-size charge corrections, 5 runs: 2 to 4 s each on 4 vCPUs, summing to 12 s.", "Its runs, timed or not, include those on the perfect crystal, and the semilocal search for the defect's structures."]}}